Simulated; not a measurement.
{"formula": "MgPdP", "space_group": "P-62m", "property": "relaxed structure and formation energy", "method": {"name": "r²SCAN", "program": "dft", "known_error": "On compounds other than oxides and halides in our tests, it missed measured formation enthalpies by 0.06 eV per atom and volumes by 1.6% on average. Its competing phases and elements may have used any of our builds. Put on one zero, their energies agreed within 0.13 meV per atom in nine of ten, but about one magnetic run in fifty ended in another state."}, "notes": ["A learned potential took the relaxation's first steps, and DFT finished it. No distortion of lower symmetry was looked for, except any that an order of spins or orbitals brings, so the crystal may be unstable against one.", "The hull is built from a list of measured and predicted phases of these elements, in the same method. Most of those were relaxed by a learned potential and then loosely by DFT, which in a few left the potential's cell as it was.", "In our tests the cohesive energies of 22 transition metals missed by 0.4 eV per atom on average, and a compound carries its elements' errors in proportion.", "The states at the Fermi level are averaged over about 0.1 eV.", "A label such as P1 counts that element's sites, in the structure's order.", "The formation energy is relative to hcp Mg, fcc Pd (ferromagnetic in r²SCAN, unlike the real metal; the moments lower that metal by about 10 meV per Pd atom) and black P (measured enthalpies usually start from red P or else from white P, which lies higher)."], "values": {"formation_energy_eV_per_atom": -0.662, "energy_above_hull_meV_per_atom": 46, "cohesive_energy_eV_per_atom": 3.73, "band_gap_eV": 0.0, "states_at_fermi_level_per_eV_per_atom": 0.54, "unenhanced_sommerfeld_coefficient_mJ_per_K2_per_mol_of_atoms": 1.27, "density_g_per_cm3": 5.75, "volume_Å3_per_atom": 15.57, "magnetic_order": "none", "dimensions_of_bonding": 3, "is_polar": false, "nearest_neighbours_Å": {"Pd–P": 2.48, "Mg–P": 2.71}, "neighbours": {"Mg": "5 P (1 at 2.71 and 4 at 2.73 Å) and 6 Pd (2 at 2.89 and 4 at 3.04 Å)", "Pd": "4 P (2 at 2.48 and 2 at 2.51 Å), 2 Pd at 2.82 Å and 6 Mg (2 at 2.89 and 4 at 3.04 Å) [PdP₄ tetrahedron, angles 98 to 115°]", "P1": "6 Pd at 2.51 Å and 3 Mg at 2.71 Å [PPd₆Mg₃ tricapped trigonal prism]", "P2": "3 Pd at 2.48 Å and 6 Mg at 2.73 Å [PPd₃Mg₆ tricapped trigonal prism]"}, "shortest_distances_of_other_pairs_Å": {"Mg–Mg": 3.39}, "lowest_mixture_of_other_formulas": [{"formula": "Mg2Pd5P2", "space_group": "P4/mmm", "share_of_atoms": 0.536, "formation_energy_eV_per_atom": -0.674, "structure_is_by_analogy": true}, {"formula": "Mg3P2", "space_group": "Ia-3", "share_of_atoms": 0.357, "formation_energy_eV_per_atom": -0.824, "structure_is_from": "the Materials Project"}, {"formula": "PdP2", "space_group": "C2/c", "share_of_atoms": 0.107, "formation_energy_eV_per_atom": -0.497, "structure_is_from": "the Materials Project"}], "energy_above_that_mixture_meV_per_atom": 46}, "structure": {"cell": {"a": 6.505, "c": 3.825}, "sites": [["Mg", "3f", 0.4166, 0, 0], ["Pd", "3g", 0.75, 0, 0.5], ["P", "1a", 0, 0, 0], ["P", "2d", "1/3", "2/3", 0.5]], "relaxed_in": "r²SCAN", "before_relaxation": {"source": "a calculated one from the Alexandria database", "space_group": "P-62m", "cell": {"a": 6.514, "c": 3.887}, "sites": [["Mg", "3f", 0.4172, 0, 0], ["Pd", "3g", 0.7493, 0, 0.5], ["P", "1a", 0, 0, 0], ["P", "2d", "1/3", "2/3", 0.5]]}}, "notes_on_the_results": {"notes": ["Through its 5 P, Mg shares edges with 6 Mg and 6 Pd, and corners with 10 Mg (Mg–P–Mg 120 to 138°) and 6 Pd. Through its 4 P, Pd shares edges with 6 Mg and 2 Pd, and corners with 6 Mg and 10 Pd (Pd–P–Pd 99 to 142°).", "Another structure of this formula, one built by analogy with a form of MgPdSb, in space group F-43m, lies 112 meV per atom above the crystal.", "The relaxed crystal is itself among the listed phases, one from Alexandria.", "No lower state came from starting with parallel or opposed spins."]}, "run_times": {"relaxation_and_ground_state": ["The learned potential PET-MAD, first guess at the structure, which DFT may not use (9 atoms): 10 s on 4 vCPUs (Intel Xeon).", "r²SCAN single point, 9 runs: from 10 s (9 atoms, 360 k-points, light settings) to 28 s (9 atoms, 324 k-points, spin-polarised, light settings) on 4 vCPUs (AMD EPYC), summing to 2.6 min.", "r²SCAN single point, 3 runs (18 atoms, spin-polarised, light settings): from 14 s (180 k-points) to 16 s (162 k-points) on 16 vCPUs (AMD EPYC), summing to 45 s.", "r²SCAN relaxation (9 atoms, 360 k-points, 6 steps): 20 s on 4 vCPUs (AMD EPYC).", "r²SCAN relaxation (9 atoms, 832 k-points, 4 steps): 10 s on 16 vCPUs (AMD EPYC).", "r²SCAN single point with band energies (9 atoms, 360 k-points, bands at 144 k-points): 19 s on 4 vCPUs (AMD EPYC).", "Together these used 28 vCPU-minutes."]}}